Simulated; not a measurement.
{"formula": "TlNpGeSe3", "space_group": "P2_1/m", "property": "Mössbauer parameters", "of": {"nucleus": "237Np"}, "method": {"name": "r²SCAN+rVV10", "program": "dft", "known_error": "In our tests its isomer shifts missed 6 measured ones by 6 mm/s on average, of a range of 92."}, "notes": ["The parameters are for atoms at rest. They are calculated with harder PAW data than usual. Velocities are for the γ ray of 59.54 keV. The coupling is eQVzz, for the ground level's tabulated quadrupole moment Q of +3886 mb (Stone, IAEA, INDC(NDS)-0833, 2021).", "The isomer shift is against NpAl₂, from the density at the nucleus by a straight line that is fitted to the measured shifts of 6 sites. So few sites, of which only one is in a metal, make the known error itself unsure. The one of Np(VI) was missed by 16 mm/s when it was left out of the fit. We haven't compared this nucleus's calculated couplings with measured ones.", "Spin–orbit coupling is left out, which can move the gradients at and beside Tl and Np. In our tests it moved some heavy elements' by next to nothing, and Bi's in Bi₂Se₃ by over half.", "The gradients are those of the magnetic state, whose order, uneven filling of the orbitals or slight distortion can give a site a gradient or an asymmetry that the structure's symmetry forbids.", "The remaining notes are on the crystal's structure and ground state.", "A partly filled 5f shell has several states in r²SCAN, and a calculation can end in one that is up to 0.1 eV per atom above the lowest, with another gap and another ranking of the magnetic orders.", "The ground state's moments on neptunium are the spins alone, without the orbital moments that spin–orbit coupling brings. The real moments on neptunium, and their order, may be quite different, or they may vanish.", "r²SCAN puts the filled 5f levels of neptunium too high and the empty ones too low, so the real gap may be much wider than r²SCAN's.", "With spin–orbit coupling a gap in r²SCAN+rVV10 is usually too narrow, so it needn't be nearer the real one than the gap without.", "r²SCAN+rVV10 can choose the wrong magnetic order, or give one to a crystal that really has none."], "caution": "The crystal's structure or ground state is in some doubt; see the notes after the results.", "values": {"sites": {"Np": {"isomer_shift_mm_per_s": 21, "quadrupole_coupling_mm_per_s": null}}}, "structure": {"cell": {"a": 9.371, "b": 4.028, "c": 9.461, "beta": 102.03}, "sites": [["Tl", "2e", 0.1897, 0.25, 0.1738], ["Np", "2e", 0.1743, 0.25, 0.6391], ["Ge", "2e", 0.5376, 0.25, 0.118], ["Se", "2e", 0.49, 0.25, 0.7111], ["Se", "2e", 0.8067, 0.25, 0.1314], ["Se", "2e", 0.8545, 0.25, 0.585]], "relaxed_in": "r²SCAN+rVV10", "starting_structure": "a calculated one from the Alexandria database"}, "ground_state": {"method": "r²SCAN+rVV10", "program": "dft", "energy_above_hull_meV_per_atom": 67, "magnetic_order": "ferromagnetic", "kind_of_order_is_decided_in_this_method": false}, "notes_on_the_results": {"notes": ["At Np the calculation gives a quadrupole coupling eQVzz of −14.77 mm/s, from Vzz = −7.55 at 36° to its shortest bond (to Se) and η = 0.62, with Vzz in 10²¹ V/m².", "No quadrupole coupling is given as a value, since the f shell may be partly filled, and this calculation can't be relied on for which of its orbitals are filled.", "No hyperfine field is given, since at Np it usually comes mostly from the 5f electrons' orbital moment, which needs spin–orbit coupling.", "The remaining notes are on the crystal's structure and ground state.", "The magnetic order is undecided, since an order that lay near or below parallel spins in rougher runs has no final run on this structure.", "A distortion to a lower symmetry shifts atoms by up to 0.02 Å, which is averaged out in the structure that is given."]}, "run_times": {"this_property": ["r²SCAN+rVV10 single point with electric field gradients, with its SCF unconverged (24 atoms, 64 k-points, spin-polarised, 800 eV cutoff): 66 min on 16 vCPUs (Intel Xeon).", "r²SCAN+rVV10 single point with electric field gradients (24 atoms, 64 k-points, spin-polarised, 800 eV cutoff): 56 min on 16 vCPUs (Intel Xeon).", "Together these used 32 vCPU-hours."]}}